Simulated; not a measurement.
{"formula": "BaGe4O9", "space_group": "P321", "property": "piezoelectric response", "method": {"name": "r²SCAN, from the Berry phases and stresses of strained cells, the Born charges and the vibrations at Γ, at 0 K", "program": "dft", "known_error": "In our tests of r²SCAN on three crystals like wurtzite, d₃₃ was 2 to 20% from the measured one, and a soft crystal's coefficients, or those whose electrons' and atoms' parts largely cancel, can be much further off."}, "notes": ["The coefficients are the independent ones of one domain, in Voigt's notation, with x along a and y in the plane of a and b. e is for a held strain, and d for a free crystal.", "The remaining notes are on the crystal's structure and ground state.", "The gap in r²SCAN is typically 20 to 30% too narrow, by our tests."], "values": {"largest_longitudinal_e_C_per_m2": 0.11, "largest_longitudinal_d_pC_per_N": 1.3, "largest_shear_d_pC_per_N": 2.6, "size_of_hydrostatic_d_pC_per_N": 0.0, "largest_longitudinal_g_mV_m_per_N": 14.7, "largest_thickness_coupling_k2_percent": 0.1, "largest_shear_thickness_coupling_k2_percent": 0.3, "largest_clamped_film_e31f_C_per_m2": 0.17, "largest_harvesting_figure_GPa": 0.3, "e_C_per_m2": {"e11": -0.11, "e14": 0.03}, "d_pC_per_N": {"d11": -1.3, "d14": 0.8}, "elastic_constants_GPa": {"C11": 156, "C12": 68.8, "C13": 65.0, "C33": 183, "C44": 52.3, "C14": 3.8}}, "structure": {"cell": {"a": 11.65, "c": 4.755}, "sites": [["Ba", "3e", 0.332, 0, 0], ["Ge", "1a", 0, 0, 0], ["Ge", "2d", "1/3", "2/3", 0.101], ["Ge", "3f", 0.821, 0, 0.5], ["Ge", "6g", 0.1498, 0.6625, 0.5916], ["O", "3f", 0.5179, 0, 0.5], ["O", "6g", 0.0636, 0.1518, 0.2352], ["O", "6g", 0.1115, 0.7868, 0.6916], ["O", "6g", 0.182, 0.5884, 0.8752], ["O", "6g", 0.2502, 0.5137, 0.3256]], "relaxed_in": "r²SCAN", "starting_structure": "a calculated one from the Materials Project"}, "ground_state": {"method": "r²SCAN", "program": "dft", "energy_above_hull_meV_per_atom": 0, "magnetic_order": "none"}, "notes_on_the_results": {"notes": ["The longitudinal e is largest in size along a, at −0.11 C/m². Of that, −0.04 comes from the electrons with the atoms held, and −0.07 from the atoms' shifts, to which the vibration at 181 cm⁻¹ (72% O and 27% Ge, by kinetic energy) gives −0.10.", "A plate's most nearly longitudinal thickness vibration has a coupling k² of up to 0.1%, with the plate's normal along a. Along it, the static permittivity with the cell held is 9.8, and the stiffness against stretching is 156 GPa. A shear thickness vibration's k² is up to 0.3%, with the normal along (x, y, z) = (0.00, −0.99, 0.16).", "In a film that its substrate holds in the plane, the transverse coefficient e₃₁,f, which is the charge on its faces for a stretch in the plane, is up to 0.17 C/m² in size, with the film's normal along a. The harvesting figure e₃₁,f²/ε is up to 0.3 GPa, with the normal along a, where the film's relative permittivity is 9.8.", "In size, the largest longitudinal d is 1.3 pC/N, along a. The largest voltage coefficient g of a plate with electrodes on its faces, which is d over the free crystal's permittivity, both along its normal, is 14.7 mV m/N, along a. The largest shear coefficient of any cut is 2.6 pC/N in size, with the field along (x, y, z) = (0.00, −0.99, 0.15), and the shear in a plane that contains the field. The crystal isn't polar, so an equal pressure on all sides gives no polarisation."]}, "run_times": {"this_property": ["r²SCAN DFPT Γ-point phonons, permittivity and Born charges with their ground state (42 atoms, 20 k-points, 96-point k-mesh for the field's response in a reduced basis): 27 min on 16 vCPUs (AMD EPYC).", "r²SCAN single point with Berry-phase polarisation, 5 runs (42 atoms, 54 k-points): 1.8 to 3.0 min each on 16 vCPUs, summing to 12 min.", "Together these used 10 vCPU-hours."]}}